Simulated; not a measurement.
{"series": "Responses to fields and strains: Wurtzites with 4 Ti on cation sites and 4 C on anion sites, in a cell of 48 formula units, stress-free", "what_changes": "the host", "about": "These values are gathered from the members' own records, and the series may have further members that aren't given here. A pair of members is compared in the methods that have both. The methods disagree on it if two put it in opposite orders, each by more than any stated margin, and it's otherwise too close to tell if one is within that margin. Signs are counted likewise. A percentage is null where the mean size is within the margin. Agreement between methods doesn't show that they're right.", "quantities": [{"quantity": "the wurtzite phase's static permittivity along c", "methods_and_checks": ["DFT, for one domain at 0 K, from structures that the learned potential PET-MAD proposed. Each functional has its own relaxations. Against measurements, the static permittivity of stress-free cells in r²SCAN+rVV10 had errors of −35 to +15% (9 values) in AlN and its alloys."], "members": [{"member": "AlN", "r²SCAN+rVV10": 10.86, "r²SCAN": 10.87, "PBEsol": 11.68, "LDA": 11.39, "HSE06": 10.83}, {"member": "Al0.75Sc0.25N", "r²SCAN+rVV10": 14.6, "r²SCAN": 14.62, "PBEsol": 15.88, "LDA": 15.63, "HSE06": 14.44}, {"member": "Al0.67Sc0.33N", "r²SCAN+rVV10": 15.61, "r²SCAN": 15.54, "PBEsol": 17.05, "LDA": 16.95, "HSE06": 15.42}], "agreement": {"margin": 0.05, "all methods": {"on_each_member's_sign": {"agree": 3, "disagree": 0}, "on_each_pair's_order": {"agree": 3, "disagree": 0}}, "r²SCAN against r²SCAN+rVV10": {"on_each_member's_sign": {"agree": 3, "disagree": 0}, "on_each_pair's_order": {"agree": 3, "disagree": 0}, "mean_difference": -0.0133, "mean_absolute_difference_as_percent_of_the_mean_size": 0.2, "mean_absolute_difference_in_changes_between_members_as_percent_of_their_mean_size": 1.9}, "PBEsol against r²SCAN+rVV10": {"on_each_member's_sign": {"agree": 3, "disagree": 0}, "on_each_pair's_order": {"agree": 3, "disagree": 0}, "mean_difference": 1.18, "mean_absolute_difference_as_percent_of_the_mean_size": 8.6, "mean_absolute_difference_in_changes_between_members_as_percent_of_their_mean_size": 13.1}, "LDA against r²SCAN+rVV10": {"on_each_member's_sign": {"agree": 3, "disagree": 0}, "on_each_pair's_order": {"agree": 3, "disagree": 0}, "mean_difference": 0.967, "mean_absolute_difference_as_percent_of_the_mean_size": 7.1, "mean_absolute_difference_in_changes_between_members_as_percent_of_their_mean_size": 17.1}, "HSE06 against r²SCAN+rVV10": {"on_each_member's_sign": {"agree": 3, "disagree": 0}, "on_each_pair's_order": {"agree": 3, "disagree": 0}, "mean_difference": -0.127, "mean_absolute_difference_as_percent_of_the_mean_size": 0.9, "mean_absolute_difference_in_changes_between_members_as_percent_of_their_mean_size": 3.4}}}, {"quantity": "the wurtzite phase's e33, in C/m²", "methods_and_checks": ["DFT, for one domain at 0 K, from structures that the learned potential PET-MAD proposed. Each functional has its own relaxations. Against measurements, the constants e of stress-free cells in r²SCAN+rVV10 had errors of −13 to +24% (14 values) in AlN and its alloys."], "members": [{"member": "AlN", "r²SCAN+rVV10": 1.77, "r²SCAN": 1.71, "PBEsol": 1.88, "LDA": 1.95, "HSE06": 1.79}, {"member": "Al0.75Sc0.25N", "r²SCAN+rVV10": 2.59, "r²SCAN": 2.51, "PBEsol": 2.81, "LDA": 2.94, "HSE06": 2.61}, {"member": "Al0.67Sc0.33N", "r²SCAN+rVV10": 2.9, "r²SCAN": 2.79, "PBEsol": 3.17, "LDA": 3.37, "HSE06": 2.91}], "agreement": {"margin": 0.015, "all methods": {"on_each_member's_sign": {"agree": 3, "disagree": 0}, "on_each_pair's_order": {"agree": 3, "disagree": 0}}, "r²SCAN against r²SCAN+rVV10": {"on_each_member's_sign": {"agree": 3, "disagree": 0}, "on_each_pair's_order": {"agree": 3, "disagree": 0}, "mean_difference": -0.0833, "mean_absolute_difference_as_percent_of_the_mean_size": 3.4, "mean_absolute_difference_in_changes_between_members_as_percent_of_their_mean_size": 4.4}, "PBEsol against r²SCAN+rVV10": {"on_each_member's_sign": {"agree": 3, "disagree": 0}, "on_each_pair's_order": {"agree": 3, "disagree": 0}, "mean_difference": 0.2, "mean_absolute_difference_as_percent_of_the_mean_size": 8.3, "mean_absolute_difference_in_changes_between_members_as_percent_of_their_mean_size": 14.2}, "LDA against r²SCAN+rVV10": {"on_each_member's_sign": {"agree": 3, "disagree": 0}, "on_each_pair's_order": {"agree": 3, "disagree": 0}, "mean_difference": 0.333, "mean_absolute_difference_as_percent_of_the_mean_size": 13.8, "mean_absolute_difference_in_changes_between_members_as_percent_of_their_mean_size": 25.7}, "HSE06 against r²SCAN+rVV10": {"on_each_member's_sign": {"agree": 3, "disagree": 0}, "on_each_pair's_order": {"agree": 3, "disagree": 0}, "mean_difference": 0.0167, "mean_absolute_difference_as_percent_of_the_mean_size": 0.7, "mean_absolute_difference_in_changes_between_members_as_percent_of_their_mean_size": 0.9}}}, {"quantity": "the wurtzite phase's d33 with its plane clamped, in pm/V", "methods_and_checks": ["DFT, for one domain at 0 K, from structures that the learned potential PET-MAD proposed. Each functional has its own relaxations. Against measurements, the constants d of stress-free cells in r²SCAN+rVV10 had errors of −22 to +28% (9 values) in AlN and its alloys."], "members": [{"member": "AlN", "r²SCAN+rVV10": 5.36, "r²SCAN": 5.17, "PBEsol": 6.24, "LDA": 6.22, "HSE06": 5.44}, {"member": "Al0.75Sc0.25N", "r²SCAN+rVV10": 11.81, "r²SCAN": 11.32, "PBEsol": 14.55, "LDA": 14.87, "HSE06": 11.93}, {"member": "Al0.67Sc0.33N", "r²SCAN+rVV10": 15.73, "r²SCAN": 14.8, "PBEsol": 20.11, "LDA": 21.28, "HSE06": 15.87}], "agreement": {"margin": 0.05, "all methods": {"on_each_member's_sign": {"agree": 3, "disagree": 0}, "on_each_pair's_order": {"agree": 3, "disagree": 0}}, "r²SCAN against r²SCAN+rVV10": {"on_each_member's_sign": {"agree": 3, "disagree": 0}, "on_each_pair's_order": {"agree": 3, "disagree": 0}, "mean_difference": -0.537, "mean_absolute_difference_as_percent_of_the_mean_size": 4.9, "mean_absolute_difference_in_changes_between_members_as_percent_of_their_mean_size": 7.1}, "PBEsol against r²SCAN+rVV10": {"on_each_member's_sign": {"agree": 3, "disagree": 0}, "on_each_pair's_order": {"agree": 3, "disagree": 0}, "mean_difference": 2.67, "mean_absolute_difference_as_percent_of_the_mean_size": 24.3, "mean_absolute_difference_in_changes_between_members_as_percent_of_their_mean_size": 33.8}, "LDA against r²SCAN+rVV10": {"on_each_member's_sign": {"agree": 3, "disagree": 0}, "on_each_pair's_order": {"agree": 3, "disagree": 0}, "mean_difference": 3.16, "mean_absolute_difference_as_percent_of_the_mean_size": 28.8, "mean_absolute_difference_in_changes_between_members_as_percent_of_their_mean_size": 45.2}, "HSE06 against r²SCAN+rVV10": {"on_each_member's_sign": {"agree": 3, "disagree": 0}, "on_each_pair's_order": {"agree": 3, "disagree": 0}, "mean_difference": 0.113, "mean_absolute_difference_as_percent_of_the_mean_size": 1.0, "mean_absolute_difference_in_changes_between_members_as_percent_of_their_mean_size": 0.6}}}, {"quantity": "the wurtzite phase's thickness coupling kt², in %", "methods_and_checks": ["DFT, for one domain at 0 K, from structures that the learned potential PET-MAD proposed. Each functional has its own relaxations. Against measurements, the coupling of stress-free cells in r²SCAN+rVV10 had errors of −4 to +94% (7 values) in AlN and its alloys."], "members": [{"member": "AlN", "r²SCAN+rVV10": 9.0, "r²SCAN": 8.4, "PBEsol": 10.2, "LDA": 10.7, "HSE06": 9.2}, {"member": "Al0.75Sc0.25N", "r²SCAN+rVV10": 19.2, "r²SCAN": 18.0, "PBEsol": 22.5, "LDA": 24.0, "HSE06": 19.6}, {"member": "Al0.67Sc0.33N", "r²SCAN+rVV10": 24.8, "r²SCAN": 23.1, "PBEsol": 29.7, "LDA": 32.3, "HSE06": 25.3}], "agreement": {"margin": 0.15, "all methods": {"on_each_member's_sign": {"agree": 3, "disagree": 0}, "on_each_pair's_order": {"agree": 3, "disagree": 0}}, "r²SCAN against r²SCAN+rVV10": {"on_each_member's_sign": {"agree": 3, "disagree": 0}, "on_each_pair's_order": {"agree": 3, "disagree": 0}, "mean_difference": -1.17, "mean_absolute_difference_as_percent_of_the_mean_size": 6.6, "mean_absolute_difference_in_changes_between_members_as_percent_of_their_mean_size": 7.0}, "PBEsol against r²SCAN+rVV10": {"on_each_member's_sign": {"agree": 3, "disagree": 0}, "on_each_pair's_order": {"agree": 3, "disagree": 0}, "mean_difference": 3.13, "mean_absolute_difference_as_percent_of_the_mean_size": 17.7, "mean_absolute_difference_in_changes_between_members_as_percent_of_their_mean_size": 23.4}, "LDA against r²SCAN+rVV10": {"on_each_member's_sign": {"agree": 3, "disagree": 0}, "on_each_pair's_order": {"agree": 3, "disagree": 0}, "mean_difference": 4.67, "mean_absolute_difference_as_percent_of_the_mean_size": 26.4, "mean_absolute_difference_in_changes_between_members_as_percent_of_their_mean_size": 36.7}, "HSE06 against r²SCAN+rVV10": {"on_each_member's_sign": {"agree": 3, "disagree": 0}, "on_each_pair's_order": {"agree": 3, "disagree": 0}, "mean_difference": 0.367, "mean_absolute_difference_as_percent_of_the_mean_size": 2.1, "mean_absolute_difference_in_changes_between_members_as_percent_of_their_mean_size": 1.9}}}, {"quantity": "the wurtzite phase's C33, in GPa", "methods_and_checks": ["DFT, for one domain at 0 K, from structures that the learned potential PET-MAD proposed. Each functional has its own relaxations. Against measurements, the stiffness of stress-free cells in r²SCAN+rVV10 had errors of −16 to +14% (19 values) in AlN and its alloys."], "members": [{"member": "AlN", "r²SCAN+rVV10": 331.0, "r²SCAN": 331.0, "PBEsol": 302.0, "LDA": 314.0, "HSE06": 328.0}, {"member": "Al0.75Sc0.25N", "r²SCAN+rVV10": 220.0, "r²SCAN": 222.0, "PBEsol": 193.0, "LDA": 198.0, "HSE06": 218.0}, {"member": "Al0.67Sc0.33N", "r²SCAN+rVV10": 185.0, "r²SCAN": 188.0, "PBEsol": 158.0, "LDA": 158.0, "HSE06": 184.0}], "agreement": {"margin": 1.5, "all methods": {"on_each_member's_sign": {"agree": 3, "disagree": 0}, "on_each_pair's_order": {"agree": 3, "disagree": 0}}, "r²SCAN against r²SCAN+rVV10": {"on_each_member's_sign": {"agree": 3, "disagree": 0}, "on_each_pair's_order": {"agree": 3, "disagree": 0}, "mean_difference": 1.67, "mean_absolute_difference_as_percent_of_the_mean_size": 0.7, "mean_absolute_difference_in_changes_between_members_as_percent_of_their_mean_size": 2.1}, "PBEsol against r²SCAN+rVV10": {"on_each_member's_sign": {"agree": 3, "disagree": 0}, "on_each_pair's_order": {"agree": 3, "disagree": 0}, "mean_difference": -27.7, "mean_absolute_difference_as_percent_of_the_mean_size": 11.3, "mean_absolute_difference_in_changes_between_members_as_percent_of_their_mean_size": 1.4}, "LDA against r²SCAN+rVV10": {"on_each_member's_sign": {"agree": 3, "disagree": 0}, "on_each_pair's_order": {"agree": 3, "disagree": 0}, "mean_difference": -22.0, "mean_absolute_difference_as_percent_of_the_mean_size": 9.0, "mean_absolute_difference_in_changes_between_members_as_percent_of_their_mean_size": 6.8}, "HSE06 against r²SCAN+rVV10": {"on_each_member's_sign": {"agree": 3, "disagree": 0}, "on_each_pair's_order": {"agree": 3, "disagree": 0}, "mean_difference": -2.0, "mean_absolute_difference_as_percent_of_the_mean_size": 0.8, "mean_absolute_difference_in_changes_between_members_as_percent_of_their_mean_size": 1.4}}}]}